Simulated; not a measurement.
{"formula": "Hf2Co5ZnB2", "space_group": "P4/mbm", "property": "relaxed structure and formation energy", "method": {"name": "r²SCAN", "program": "dft", "known_error": "On magnetic metals in our tests, it missed measured formation enthalpies by 0.08 eV per atom and volumes by 2% on average. Its competing phases and elements may have used any of our builds. Put on one zero, their energies agreed within 0.13 meV per atom in nine of ten, but about one magnetic run in fifty ended in another state."}, "notes": ["A learned potential took the relaxation's first steps, and DFT finished it. No distortion of lower symmetry was looked for, except any that an order of spins or orbitals brings, so the crystal may be unstable against one.", "The values with spin–orbit coupling rest on a further run, with no atom moved and the spins started along c. All the others leave it out.", "The hull is built from a list of measured and predicted phases of these elements, in the same method. Most of those were relaxed by a learned potential and then loosely by DFT, which in a few left the potential's cell as it was.", "In our tests the cohesive energies of 22 transition metals missed by 0.4 eV per atom on average, and a compound carries its elements' errors in proportion.", "The states at the Fermi level are averaged over about 0.1 eV.", "A label such as Co1 counts that element's sites, in the structure's order.", "Our list of phases has no other structure of this formula, so none was compared.", "r²SCAN puts the magnetic metals Cr, Fe and Co too low in energy beside many of their compounds, so one that has been made can seem unstable, most of all where that element is among its competing phases. In our tests, the formation energies of CoSb, Co₂P, Zr₂Co, HfCo₂, FeGe, FeSi and Cr₃Si lay about 0.1 to 0.2 eV per atom above measured ones, but those of Pt's alloys with Cr or Fe (CrPt₃, FePt, FePt₃ and Fe₃Pt) lay about as far below."], "caution": "Some of these results are doubtful; see the notes after them.", "structure": {"cell": {"a": 8.634, "c": 3.023}, "sites": [["Hf", "4g", 0.1772, 0.6772, 0], ["Co", "2c", 0, 0.5, 0.5], ["Co", "8j", 0.0684, 0.224, 0.5], ["Zn", "2a", 0, 0, 0], ["B", "4g", 0.3812, 0.8812, 0]], "relaxed_in": "r²SCAN", "before_relaxation": {"source": "a calculated one from the Alexandria database", "space_group": "P4/mbm", "cell": {"a": 8.657, "c": 3.054}, "sites": [["Hf", "4g", 0.1771, 0.6771, 0], ["Co", "2c", 0, 0.5, 0.5], ["Co", "8j", 0.0688, 0.2236, 0.5], ["Zn", "2a", 0, 0, 0], ["B", "4g", 0.3805, 0.8805, 0]]}}, "values": {"formation_energy_eV_per_atom": -0.446, "energy_above_hull_meV_per_atom": 0, "cohesive_energy_eV_per_atom": 5.47, "band_gap_eV": 0.0, "states_at_fermi_level_per_eV_per_atom": 0.22, "unenhanced_sommerfeld_coefficient_mJ_per_K2_per_mol_of_atoms": 0.52, "density_g_per_cm3": 10.89, "volume_Å3_per_atom": 11.27, "magnetic_order": "antiferromagnetic", "kind_of_order_is_decided_in_this_method": true, "net_moment_μB_per_formula_unit": 0.0, "formation_energy_with_spin_orbit_eV_per_atom": -0.449, "band_gap_with_spin_orbit_eV": 0.0, "states_at_fermi_level_with_spin_orbit_per_eV_per_atom": 0.22, "dimensions_of_bonding": 3, "is_polar": false, "nearest_neighbours_Å": {"Co–B": 2.08, "Hf–B": 2.49, "Co–Zn": 2.52}, "neighbours": {"Hf": "3 B (1 at 2.49 and 2 at 2.60 Å), 10 Co (2 at 2.64, 4 at 2.70 and 4 at 2.74 Å), 2 Hf at 3.02 Å and 2 Zn at 3.18 Å", "Co1": "4 B at 2.10 Å, 4 Co at 2.46 Å and 4 Hf at 2.64 Å", "Co2": "2 B at 2.08 Å (93° apart), 2 Co at 2.46 and 2.54 Å, 2 Zn at 2.52 Å and 4 Hf (2 at 2.70 and 2 at 2.74 Å)", "Zn": "8 Co at 2.52 Å, 2 Zn at 3.02 Å and 4 Hf at 3.18 Å", "B": "6 Co (4 at 2.08 and 2 at 2.10 Å) and 3 Hf (1 at 2.49 and 2 at 2.60 Å) [BCo₆Hf₃ tricapped trigonal prism]"}, "lowest_mixture_of_other_formulas": [{"formula": "Hf6Co23", "space_group": "Fm-3m", "share_of_atoms": 0.483, "formation_energy_eV_per_atom": -0.211, "structure_is_from": "the Materials Project"}, {"formula": "HfB2", "space_group": "P6/mmm", "share_of_atoms": 0.3, "formation_energy_eV_per_atom": -1.07, "structure_is_from": "the Materials Project"}, {"formula": "Co2Zn3", "space_group": "P4_132", "share_of_atoms": 0.167, "formation_energy_eV_per_atom": -0.069, "structure_is_from": "our own calculations"}, {"formula": "Co", "share_of_atoms": 0.05}], "energy_above_that_mixture_meV_per_atom": -11}, "notes_on_the_results": {"notes": ["The formation energy is relative to hcp Hf, ferromagnetic fcc Co (lower in r²SCAN than its usual form), hcp Zn and α-rhombohedral B.", "The relaxed crystal is itself among the listed phases, one from Alexandria.", "DFT often gives a metal weak moments that the real one lacks, so this one's may not be real.", "Its electrons could fill whole bands, but these overlap the next by at least 1.10 eV."]}, "run_times": {"relaxation_and_ground_state": ["The learned potential PET-OMat, first guess at the structure, which DFT may not use (20 atoms): 13 s on 4 vCPUs (Intel Xeon).", "r²SCAN single point, 5 runs (20 atoms): from 24 s (224 k-points, light settings) to 35 s (40 k-points, spin-polarised) on 4 vCPUs (Intel Xeon), summing to 2.5 min.", "r²SCAN single point, 12 runs: from 25 s (20 atoms, 400 k-points) to 2.4 min (40 atoms, 160 k-points, spin-polarised, light settings) on 16 vCPUs, summing to 10 min.", "r²SCAN relaxation, 3 runs (20 atoms, 162 k-points): from 14 s (6 steps) to 44 s (spin-polarised, 5 steps) on 16 vCPUs (Intel Xeon), summing to 73 s.", "r²SCAN single point with band energies (20 atoms, 400 k-points, bands at 195 k-points, spin-polarised): 2.1 min on 16 vCPUs (Intel Xeon).", "r²SCAN single point with density of states (20 atoms, 108 k-points, 864-point k-mesh for the density of states, spin-polarised): 67 s on 16 vCPUs (Intel Xeon).", "r²SCAN+SOC single point with density of states (20 atoms, 108 k-points, 864-point k-mesh for the density of states): 3.1 min on 16 vCPUs (Intel Xeon).", "Together these used 5.0 vCPU-hours."]}}